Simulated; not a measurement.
{"series": "Hf(CH3)*, on the clean faces of conductors", "what_changes": "the face", "about": "These values are gathered from the members' own records, and the series may have further members that aren't given here. A pair of members is compared in the methods that have both. The methods disagree on it if two put it in opposite orders, each by more than any stated margin, and it's otherwise too close to tell if one is within that margin. Signs are counted likewise. A percentage is null where the mean size is within the margin. Agreement between methods doesn't show that they're right.", "quantities": [{"quantity": "the energy of Hf(solid) + CH4(g) → Hf(CH3)* + 0.5 H2(g), in eV", "methods_and_checks": ["Plane-wave PAW DFT. rev-vdW-DF2 made the structures and vibrations, from starts that learned potentials proposed, and r²SCAN+rVV10, optB88-vdW and RPBE are single points on those structures. optB88-vdW is close kin to rev-vdW-DF2, so their agreement shows little, and RPBE has no dispersion, so it binds large fragments too weakly. A star marks what is adsorbed. Each fragment is alone in its cell on a clean face, where a film that grows is crowded and rough. Energies are electronic, with no zero-point energy unless they say so. Against 9 binding energies of H, O and small molecules on Ru, Rh and Ir, derived from measurements, the mean absolute error was 0.33 eV (29% of the mean size) in rev-vdW-DF2, 0.49 (43%) in r²SCAN+rVV10, 0.33 (29%) in optB88-vdW and 0.29 (25%) in RPBE. In rev-vdW-DF2, all of them were too strong. RPBE's error is mostly that of NH₃ and two alkanes, which it binds too weakly or not at all. In rev-vdW-DF2, 7 differences between them of over 0.2 eV (0.61 on average) were 25% off, and 100% had the right sign. So rev-vdW-DF2 missed our pass mark (0.2 eV and 25%, with differences under 50% off and 85% right in sign). Trends between faces are barely tested. No measured case had a halogen, a precursor or a large ligand, or was on Mo or a compound. In all 26 whole reactions that were checked against tabulated enthalpies (of metal halides, carbonyls and RuO₄), all four methods put the way from the gaseous precursor to the film too far uphill, by a mean 1.6 to 1.9 eV a molecule (47% to 57% of the mean size). Their spread doesn't show this error, and how it's shared among the steps is unknown."], "members": [{"member": "HfN(100)", "rev-vdW-DF2": 1.59, "r²SCAN+rVV10": 1.44, "optB88-vdW": 1.45, "RPBE": 2.15}, {"member": "HfSi(210)", "rev-vdW-DF2": 0.9, "r²SCAN+rVV10": 0.99, "optB88-vdW": 0.92, "RPBE": 1.35}], "agreement": {"margin": 0.05, "all methods but RPBE": {"on_each_member's_sign": {"agree": 2, "disagree": 0}, "on_each_pair's_order": {"agree": 1, "disagree": 0}}, "all methods": {"on_each_member's_sign": {"agree": 2, "disagree": 0}, "on_each_pair's_order": {"agree": 1, "disagree": 0}}, "r²SCAN+rVV10 against rev-vdW-DF2": {"on_each_member's_sign": {"agree": 2, "disagree": 0}, "on_each_pair's_order": {"agree": 1, "disagree": 0}, "mean_difference": -0.03, "mean_absolute_difference_as_percent_of_the_mean_size": 9.6, "mean_absolute_difference_in_changes_between_members_as_percent_of_their_mean_size": 34.8}, "optB88-vdW against rev-vdW-DF2": {"on_each_member's_sign": {"agree": 2, "disagree": 0}, "on_each_pair's_order": {"agree": 1, "disagree": 0}, "mean_difference": -0.06, "mean_absolute_difference_as_percent_of_the_mean_size": 6.4, "mean_absolute_difference_in_changes_between_members_as_percent_of_their_mean_size": 23.2}, "RPBE against rev-vdW-DF2": {"on_each_member's_sign": {"agree": 2, "disagree": 0}, "on_each_pair's_order": {"agree": 1, "disagree": 0}, "mean_difference": 0.505, "mean_absolute_difference_as_percent_of_the_mean_size": 40.6, "mean_absolute_difference_in_changes_between_members_as_percent_of_their_mean_size": 15.9}}}]}